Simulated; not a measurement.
{"material": "amorphous SiO₂/largely crystalline HfO₂ with an oxide layer of 75% Nb and 25% Te", "family": "dipole layers between amorphous silica and largely crystalline hafnia", "design": {"dopant": "Te", "codopant": "Nb", "share": 75}, "added_cations_1e14_per_cm2": {"Nb": 5.44, "Te": 1.81}, "method": "Learned potentials made this structure. NEP89 quenched the two films, and PET-MAD relaxed them, and then, with every mass set to 25 u, melted the middle of the stack at 5000 K, held it at 3200 K for 4.5 ps, cooled it to 1400 K in 9 ps and then to 100 K, and relaxed it. r²SCAN at 500 eV (PAW, Γ point, dipole correction) then relaxed it for up to 12 steps, towards 0.12 eV/Å. Atoms tagged 0 stayed where the potentials put them, and those tagged 2 moved as one body. The undoped stacks' and crystalline oxides' values were calculated beforehand in the DFT code, with the same PAW files. A threshold shift is the vacuum step of a blank, which is the same stack with a layer of HfO₂, less this stack's.", "check_against_measurements": "This method missed its check: for six elements, differences between mean shifts were 0.32 V off, where 0.25 was allowed and predicting no change gives 0.44. That supports a large change's direction, and not its size. The other quantities are unchecked. No measured shift was compared for Nb. No measured shift was compared for Te.", "limits": "There is no silicon channel, gate metal or fixed charge, and the layer was put at the interface by hand. The potentials have no explicit long-range electrostatics. PET-MAD's energies favour large dipoles more than r²SCAN's do, so it probably exaggerates differences between layers. The slab's free faces can set its gap. The melt's height is fixed by an assumed volume for each oxide, which the added thickness mostly repeats.", "note": "This is one small glass. Its step scatters from glass to glass by 0.6 to 1.2 V, depending on the layer, so only the mean of many is a prediction. A state's shares are as the DFT code divides it among the atoms, and another division would give other shares.", "zero_of_the_shifts": "The blank only adds HfO₂ to HfO₂, which should shift nothing, yet its vacuum step lies 0.26 ± 0.05 V from that of the stack with no layer, for an unknown cause. So the zero of these shifts is unsure by about that much, and those from the blank were mostly more negative than the measured ones.", "threshold_shift_of_all_cells_V": {"mean": -0.487, "standard_error": 0.064, "cells": 126, "mean_from_the_stack_with_no_layer": -0.21}, "r2SCAN": {"vacuum_step_hafnia_less_silica_eV": -0.56, "slab_gap_eV": 2.788, "highest_filled_state_shares": {"Si": 0.0, "O": 0.95, "Hf": 0.04, "Nb": 0.0, "Te": 0.0}, "lowest_empty_state_shares": {"Si": 0.01, "O": 0.31, "Hf": 0.01, "Nb": 0.64, "Te": 0.03}, "threshold_shift_V": -1.272, "largest_force_left_eV_per_angstrom": 0.105, "dopants": {"Nb": {"effective_coordination_number": 4.66, "oxygen_bond_angstrom": 1.913, "share_of_its_oxygens_on_Si": 0.11, "share_of_its_oxygens_on_Hf": 0.63}, "Te": {"effective_coordination_number": 2.94, "oxygen_bond_angstrom": 1.908, "share_of_its_oxygens_on_Si": 0.33, "share_of_its_oxygens_on_Hf": 0.17}}, "Si_O_Si_bridges": 45, "oxygens_on_one_Si": 6, "O_O_bonds": 0}, "structure_from_the_learned_potentials": {"cell_angstrom": [10.5, 10.5, 30.0], "elements": "Si O O O O Si O Si O O O O O O O O Si O O O O Si Si O Si Si Si Si O O O O O O O O O Si O O O Si Si O O O Si O Si Si Si Si O O Si O O O O O O O Si Si O O Si Si O Si O O Hf O O O Hf O O Hf O Hf Hf Hf O O O Hf Hf Hf O O O O O O O O O O O Hf O Hf Hf O O O Hf Hf O Hf O Hf O O O O O Hf Hf O O O O O Hf O O O O Hf Hf O Hf O O O O O O O Hf Hf O O O Nb O Nb O Nb Te O O Te Nb O Nb O O O O O O O O O O Nb O", "tags": "111110011001101000000000011101110111111111001001100110110110101100000001212111111121211212121212122122221121111111212222212221112212211122221222111111111111111111111111111", "positions_angstrom": [[1.654, 9.186, 11.166], [5.856, 3.899, 11.155], [7.74, 1.835, 13.571], [2.318, 7.96, 10.385], [4.07, 0.256, 10.32], [8.188, 0.898, 6.858], [1.486, 5.811, 5.21], [3.546, 0.481, 11.824], [1.856, 6.227, 12.345], [5.612, 6.841, 7.206], [10.018, 4.666, 8.469], [8.352, 3.363, 10.171], [7.345, 9.501, 17.242], [2.063, 1.444, 7.83], [8.65, 9.086, 10.55], [3.98, 1.221, 5.881], [5.26, 0.381, 6.452], [0.76, 6.857, 7.525], [5.217, 0.581, 8.052], [10.128, 4.132, 5.962], [8.543, 2.496, 7.185], [6.962, 6.324, 8.005], [1.515, 7.2, 6.119], [6.756, 0.891, 6.046], [4.861, 9.972, 9.16], [2.484, 6.443, 10.861], [9.748, 2.53, 10.407], [9.139, 1.148, 13.142], [9.312, 0.175, 5.884], [4.474, 4.818, 13.209], [7.845, 5.539, 11.559], [4.07, 6.044, 10.921], [3.102, 7.544, 6.332], [0.314, 8.732, 11.908], [2.349, 1.542, 12.0], [2.777, 9.63, 12.269], [6.239, 9.412, 9.799], [1.034, 5.241, 13.343], [1.397, 10.379, 10.097], [10.241, 1.657, 9.136], [6.649, 5.403, 9.295], [1.929, 3.057, 11.73], [1.259, 4.335, 5.923], [4.125, 8.691, 8.467], [1.615, 5.622, 9.784], [7.865, 5.227, 7.139], [2.407, 1.551, 6.199], [8.647, 7.534, 12.85], [8.505, 5.902, 12.98], [0.943, 5.465, 8.346], [9.067, 4.085, 7.218], [7.724, 9.162, 9.202], [3.262, 3.671, 11.065], [0.387, 9.993, 7.749], [9.213, 8.809, 12.047], [4.779, 8.198, 16.228], [1.448, 0.438, 5.503], [9.465, 1.502, 11.62], [8.565, 4.504, 19.236], [7.754, 7.709, 8.437], [9.988, 5.256, 12.947], [8.077, 10.421, 8.204], [7.226, 4.513, 10.516], [4.469, 4.609, 11.588], [0.643, 8.482, 5.566], [5.111, 9.277, 6.127], [0.287, 9.986, 6.125], [4.492, 8.036, 7.01], [2.027, 2.975, 5.466], [0.948, 0.635, 8.75], [1.867, 4.512, 7.426], [0.602, 3.313, 10.85], [8.416, 9.743, 23.252], [5.273, 5.356, 15.902], [4.536, 9.736, 24.738], [8.711, 2.776, 21.061], [9.971, 1.038, 20.519], [5.461, 0.348, 18.639], [7.034, 6.033, 17.47], [2.025, 6.331, 19.307], [8.633, 9.795, 21.064], [4.669, 8.001, 20.654], [0.582, 0.981, 24.349], [1.99, 9.699, 19.329], [7.301, 0.994, 22.969], [8.66, 6.207, 21.14], [8.3, 1.06, 19.181], [5.833, 0.989, 24.363], [7.302, 6.187, 19.583], [3.174, 6.227, 23.258], [3.34, 9.702, 21.081], [1.727, 9.729, 24.776], [6.089, 4.43, 19.383], [4.536, 6.23, 24.74], [3.367, 6.24, 21.088], [1.728, 6.226, 24.777], [10.247, 9.408, 15.599], [6.981, 6.242, 24.79], [1.731, 2.728, 24.776], [0.644, 6.234, 20.809], [4.586, 4.486, 22.775], [0.584, 7.979, 24.354], [4.582, 0.984, 22.777], [0.583, 4.479, 24.352], [1.872, 2.787, 18.77], [5.853, 6.338, 20.932], [4.539, 2.738, 24.732], [1.667, 3.75, 13.158], [7.325, 4.609, 16.073], [9.982, 8.028, 20.633], [2.662, 10.098, 17.319], [4.619, 0.935, 20.675], [5.841, 3.101, 14.838], [10.062, 4.469, 20.638], [9.829, 0.993, 22.765], [6.122, 2.231, 20.449], [9.833, 7.988, 22.77], [4.586, 7.978, 22.78], [9.786, 9.742, 24.723], [5.832, 4.489, 24.365], [8.419, 6.242, 23.258], [3.274, 7.994, 19.191], [7.304, 7.99, 22.972], [6.982, 2.74, 24.785], [6.978, 9.74, 24.782], [0.755, 8.07, 19.048], [4.537, 4.514, 20.66], [3.109, 4.47, 19.223], [2.055, 0.979, 22.961], [9.787, 6.237, 24.731], [0.735, 2.74, 20.554], [8.417, 2.743, 23.254], [3.172, 9.73, 23.259], [0.615, 0.911, 18.721], [7.299, 9.744, 19.44], [9.295, 4.994, 16.424], [9.83, 4.491, 22.769], [2.059, 7.978, 22.968], [7.304, 4.496, 22.974], [2.055, 4.478, 22.963], [3.635, 2.744, 21.202], [9.789, 2.739, 24.725], [5.835, 7.986, 24.367], [3.172, 2.73, 23.254], [4.793, 0.788, 15.573], [0.614, 4.594, 18.789], [5.984, 7.951, 18.918], [5.976, 1.195, 14.176], [8.445, 7.985, 19.294], [7.424, 2.9, 19.249], [8.854, 0.936, 16.238], [6.267, 7.788, 16.969], [4.219, 4.157, 14.996], [3.528, 2.499, 17.307], [8.928, 10.011, 13.145], [0.202, 0.801, 15.971], [0.617, 4.93, 16.677], [5.905, 9.693, 20.877], [4.087, 0.749, 17.375], [7.726, 7.736, 15.547], [1.242, 5.494, 14.903], [3.092, 1.093, 19.331], [4.829, 0.938, 12.721], [1.073, 3.096, 16.804], [6.831, 10.089, 14.527], [7.202, 3.029, 17.37], [1.785, 6.221, 17.293], [7.682, 5.298, 14.202], [0.615, 9.844, 20.84], [8.312, 9.47, 15.57], [10.417, 1.449, 14.12]]}, "structure_after_r2SCAN": {"cell_angstrom": [10.5, 10.5, 30.0], "elements": "Si O O O O Si O Si O O O O O O O O Si O O O O Si Si O Si Si Si Si O O O O O O O O O Si O O O Si Si O O O Si O Si Si Si Si O O Si O O O O O O O Si Si O O Si Si O Si O O Hf O O O Hf O O Hf O Hf Hf Hf O O O Hf Hf Hf O O O O O O O O O O O Hf O Hf Hf O O O Hf Hf O Hf O Hf O O O O O Hf Hf O O O O O Hf O O O O Hf Hf O Hf O O O O O O O Hf Hf O O O Nb O Nb O Nb Te O O Te Nb O Nb O O O O O O O O O O Nb O", "tags": "111110011001101000000000011101110111111111001001100110110110101100000001212111111121211212121212122122221121111111212222212221112212211122221222111111111111111111111111111", "positions_angstrom": [[1.633, 9.253, 11.223], [5.831, 3.966, 11.166], [7.599, 2.008, 13.429], [2.237, 7.996, 10.445], [4.085, 0.272, 10.323], [8.188, 0.898, 6.858], [1.486, 5.811, 5.21], [3.514, 0.566, 11.804], [1.806, 6.232, 12.352], [5.612, 6.841, 7.206], [10.018, 4.666, 8.469], [8.319, 3.387, 10.12], [7.089, 9.845, 17.253], [2.063, 1.444, 7.83], [8.67, 9.117, 10.534], [3.98, 1.221, 5.881], [5.26, 0.381, 6.452], [0.76, 6.857, 7.525], [5.217, 0.581, 8.052], [10.128, 4.132, 5.962], [8.543, 2.496, 7.185], [6.962, 6.324, 8.005], [1.515, 7.2, 6.119], [6.756, 0.891, 6.046], [4.861, 9.972, 9.16], [2.438, 6.475, 10.878], [9.721, 2.566, 10.376], [8.981, 1.254, 13.079], [9.312, 0.175, 5.884], [4.403, 4.912, 13.179], [7.897, 5.546, 11.547], [4.027, 6.092, 10.889], [3.102, 7.544, 6.332], [0.286, 8.906, 12.01], [2.258, 1.575, 11.916], [2.789, 9.703, 12.284], [6.24, 9.408, 9.79], [1.008, 5.273, 13.398], [1.402, 10.39, 10.088], [10.257, 1.684, 9.123], [6.639, 5.429, 9.301], [1.873, 3.11, 11.727], [1.259, 4.335, 5.923], [4.125, 8.691, 8.467], [1.602, 5.649, 9.778], [7.865, 5.227, 7.139], [2.407, 1.551, 6.199], [8.639, 7.604, 12.821], [8.474, 5.986, 12.987], [0.943, 5.465, 8.346], [9.067, 4.085, 7.218], [7.728, 9.164, 9.203], [3.222, 3.712, 11.076], [0.387, 9.993, 7.749], [9.175, 8.912, 12.067], [4.497, 8.554, 16.207], [1.448, 0.438, 5.503], [9.408, 1.526, 11.565], [8.285, 4.963, 19.255], [7.754, 7.709, 8.437], [9.944, 5.315, 13.08], [8.077, 10.421, 8.204], [7.217, 4.541, 10.525], [4.431, 4.666, 11.572], [0.643, 8.482, 5.566], [5.111, 9.277, 6.127], [0.287, 9.986, 6.125], [4.492, 8.036, 7.01], [2.027, 2.975, 5.466], [0.948, 0.635, 8.75], [1.867, 4.512, 7.426], [0.539, 3.386, 10.856], [8.071, 10.194, 23.261], [5.112, 5.678, 15.796], [4.19, 10.187, 24.747], [8.382, 3.227, 21.051], [9.653, 1.456, 20.536], [5.183, 0.754, 18.631], [6.768, 6.425, 17.495], [1.711, 6.784, 19.326], [8.306, 10.24, 21.071], [4.347, 8.442, 20.668], [0.236, 1.433, 24.358], [1.67, 10.142, 19.349], [6.956, 1.445, 22.978], [8.34, 6.658, 21.153], [7.992, 1.485, 19.195], [5.488, 1.44, 24.371], [6.993, 6.625, 19.609], [2.828, 6.678, 23.267], [3.017, 10.151, 21.089], [1.381, 10.18, 24.785], [5.808, 4.859, 19.416], [4.19, 6.682, 24.748], [3.039, 6.678, 21.089], [1.383, 6.678, 24.786], [10.05, 9.706, 15.71], [6.636, 6.694, 24.799], [1.385, 3.179, 24.784], [0.332, 6.691, 20.844], [4.24, 4.938, 22.783], [0.238, 8.431, 24.362], [4.236, 1.435, 22.786], [0.237, 4.931, 24.361], [1.633, 3.21, 18.855], [5.529, 6.779, 20.948], [4.193, 3.19, 24.74], [1.612, 3.771, 13.173], [7.18, 5.016, 16.116], [9.662, 8.471, 20.656], [2.355, 10.543, 17.308], [4.31, 1.37, 20.692], [5.803, 3.363, 14.881], [9.765, 4.93, 20.654], [9.483, 1.445, 22.774], [5.803, 2.664, 20.47], [9.488, 8.439, 22.778], [4.24, 8.43, 22.789], [9.44, 10.194, 24.732], [5.487, 4.94, 24.373], [8.073, 6.694, 23.267], [2.969, 8.442, 19.196], [6.958, 8.442, 22.981], [6.636, 3.192, 24.793], [6.633, 10.192, 24.79], [0.44, 8.51, 19.077], [4.23, 4.957, 20.671], [2.846, 4.923, 19.206], [1.71, 1.43, 22.97], [9.442, 6.688, 24.74], [0.405, 3.174, 20.559], [8.072, 3.195, 23.262], [2.826, 10.181, 23.268], [0.318, 1.297, 18.769], [6.983, 10.177, 19.444], [9.139, 5.476, 16.413], [9.485, 4.942, 22.777], [1.714, 8.429, 22.977], [6.958, 4.947, 22.982], [1.71, 4.93, 22.972], [3.28, 3.19, 21.178], [9.444, 3.19, 24.734], [5.489, 8.438, 24.376], [2.826, 3.182, 23.263], [4.598, 1.136, 15.561], [0.36, 5.067, 18.829], [5.662, 8.357, 18.917], [5.845, 1.477, 14.183], [8.131, 8.424, 19.306], [7.145, 3.342, 19.307], [8.614, 1.248, 16.217], [5.968, 8.161, 16.98], [4.144, 4.357, 14.989], [3.339, 2.908, 17.301], [8.756, 10.115, 13.122], [-0.035, 1.118, 15.989], [0.443, 5.315, 16.724], [5.588, 10.124, 20.884], [3.823, 1.145, 17.346], [7.444, 8.047, 15.547], [1.29, 5.558, 14.943], [2.82, 1.509, 19.314], [4.727, 1.163, 12.707], [0.819, 3.46, 16.951], [6.657, 10.377, 14.567], [7.029, 3.473, 17.413], [1.49, 6.707, 17.291], [7.564, 5.495, 14.19], [0.302, 10.274, 20.88], [8.119, 9.741, 15.645], [10.221, 1.595, 14.092]]}, "run_times": ["melt and quench of 2 cells with the learned potential PET-MAD, 64 runs (171 atoms): 3,088 to 7,959 s each on 4 vCPUs (AMD EPYC, Intel Xeon).", "r²SCAN relaxation, 128 runs (171 atoms): 127 to 1,144 s each on 16 vCPUs (AMD EPYC, Intel Xeon).", "HSE06 single point, 4 runs (171 atoms): 452 to 833 s each on 16 vCPUs (AMD EPYC, Intel Xeon)."]}